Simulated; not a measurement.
{"formula": "Ba3Zr2O7", "space_group": "I4/mmm", "property": "point defect", "of": {"defect": "O vacancy", "site": ["O", "2b", 0, 0, 0.5]}, "method": {"name": "r²SCAN supercell at one k-point, searched from several starting structures in PBEsol, corrected for its size, and set against HSE06's band edges", "program": "VASP 6.6.1, with our DFT code for the band edges and the permittivity, and pydefect 0.10.1 for the correction", "known_error": "Seven anion vacancies' levels were 0.6 eV from measured ones on average; formation energies were 0.5 eV off for Schottky and Frenkel pairs, nearly all in halides, and a like calculation of neutral oxygen vacancies was 0.8 eV off."}, "notes": ["The remaining notes are on the crystal's structure and ground state.", "The gap in r²SCAN is typically 20 to 30% too narrow, by our tests."], "caution": "Some of these results are doubtful; see the notes after them.", "structure": {"cell": {"a": 4.204, "c": 21.853}, "sites": [["Ba", "2a", 0, 0, 0], ["Ba", "4e", 0, 0, 0.186], ["Zr", "4e", 0, 0, 0.4027], ["O", "2b", 0, 0, 0.5], ["O", "4e", 0, 0, 0.307], ["O", "8g", 0, 0.5, 0.0962]], "relaxed_in": "r²SCAN", "starting_structure": "a calculated one from the Materials Project"}, "values": {"host_band_gap_eV": 4.68, "stable_charges": [2, 1, 0], "further_charges_may_be_stable": true, "transition_levels": [{"charges": "+2/+1", "above_valence_band_eV": 3.47, "below_conduction_band_eV": 1.21}, {"charges": "+1/0", "above_valence_band_eV": 4.4, "below_conduction_band_eV": 0.29}], "formation_energy_with_fermi_level_at_valence_band_top_eV": {"+2": -6.58, "+1": -3.11, "0": 1.29}, "formation_energy_with_fermi_level_in_mid_gap_eV": -1.9, "growth_for_these_energies": {"favours_the_defect": "most", "chemical_potentials_from_elements_at_0_K_eV": {"O": -5.7}, "in_equilibrium_with": ["elemental Ba", "solid Ba₄Zr₃O₁₀ from Alexandria"]}, "opposite_growth": {"chemical_potentials_from_elements_at_0_K_eV": {"O": -1.1}, "in_equilibrium_with": ["O₂ gas at 1000 K and 1 bar"], "adds_to_formation_energy_eV": 4.6}, "unpaired_electrons": {"+2": 0, "+1": 1, "0": 0}, "capture_of_a_carrier": {"charge_before": 1, "captures": "hole", "zero_phonon_line_eV": 3.47, "relaxation_energy_eV": 0.91, "mean_phonon_energy_meV": 54, "huang_rhys_factor": 17.0, "classical_barrier_to_nonradiative_capture_eV": 1.8, "emission_peak_if_radiative_eV": 2.56, "emission_width_at_300_K_eV": 0.59}}, "ground_state": {"method": "r²SCAN", "program": "our DFT code", "energy_above_hull_meV_per_atom": 0, "magnetic_order": "none"}, "notes_on_the_results": {"notes": ["Charges from +2 to 0 were calculated, in a supercell of 108 atoms whose images lie 12.6 Å apart. There, at one mean-value k-point, away from Γ, VASP relaxed eight defect structures with PBEsol, and then, with r²SCAN, the best at each charge that the defect held. A relaxation stops, often at its first step in the second functional, once it is predicted to gain under 4 meV more in the first or 8 meV in the second, and that gain is counted. One that runs out of steps may have up to 50 meV left. The size correction (after Kumagai and Oba) uses a static permittivity of 24 to 45 by axis. Of three sites it is on the one that is lowest at a charge of +2, by 0.20 and 0.48 eV in PBEsol. Its other charges were started only there, and on another site its levels may differ.", "Aligned by the mean electrostatic potential, HSE06's valence-band top lies 0.72 eV below r²SCAN's, and its conduction-band bottom 0.28 eV above r²SCAN's, whose gap is 3.69 eV with the supercell's settings. Unless it is said below, a deep level stays put while those edges move, so its depth changes by that edge's shift.", "At a charge of +2, its 2 nearest Zr (at first 2.13 Å away) move about 0.2 Å outwards. At a charge of +1, with one unpaired electron and 34% of the atoms' spin on two Zr, its 2 nearest Zr (at first 2.13 Å away) move about 0.1 Å outwards. At a charge of 0, its 2 nearest Zr (at first 2.13 Å away) move about 0.05 Å outwards.", "At a charge of +1 the defect can capture a hole from the valence-band top, which frees 3.47 eV. The atoms then move, by 2.3 amu^½ Å in mass-weighted distance, and give 0.91 eV to phonons, so the emission peaks at 2.56 eV. Of that relaxation, 0.31 eV is the correction for the cell's size, mostly for the ions' polarisation beyond it. The motion and its forces are only those within the cell. By the forces that set off that motion, the phonons' mean energy is 54 meV, and so the Huang–Rhys factor is 17. That makes the band 0.52 eV wide at half its height in the cold, and 0.59 eV at 300 K. The two states' parabolas cross 1.8 eV up, which is the classical barrier to capture without light. Any error in HSE06's gap passes into these energies. Stiff modes rule the phonons' mean energy, so the Huang–Rhys factor is a lower bound. The hole is taken from its band's edge, though by this method it first traps itself in this crystal, by 0.53 eV, which would lower the zero-phonon line by as much. In our tests in GaN, this method's emission peaks were 0.15 to 0.9 eV too low.", "No run was made at a negative charge, since the search stops where PBEsol shows no level of the defect's own for more electrons, so such a state isn't ruled out.", "O₂ is taken as no richer than at 1000 K and 1 bar, and all else is at 0 K. With the Fermi level less than 3.29 eV above the valence-band top its energy is below zero, so it would form until it had pushed the Fermi level back.", "HSE06 often makes so wide a gap too narrow, by a few tenths of an eV or, in the widest, by over 2 eV, so levels may lie further from one edge or both than is given, and one just inside the true gap may be missed. The edges' error also passes into the formation energies of charged states, and of those with a shallow or localised carrier."]}, "run_times": {"this_property": ["Our DFT code, r²SCAN single point (12 atoms, 64 k-points): 7 s on 4 vCPUs (Intel Xeon 6975P-C).", "Our DFT code, HSE06 single point with band energies (12 atoms, 25 k-points, bands at 5 k-points): 49 s on 16 vCPUs (AMD EPYC).", "Our DFT code, r²SCAN single point with band energies (12 atoms, 147 k-points, bands at 4 k-points): 11 s on 4 vCPUs (AMD EPYC).", "Our DFT code, r²SCAN DFPT Γ-point phonons, permittivity and Born charges with their ground state (12 atoms, 64 k-points, further k-points of its own for the field's response): 58 s on 4 vCPUs (AMD EPYC).", "pydefect, finite-size charge corrections, 9 runs: 2 to 4 s each on 4 vCPUs, summing to 23 s.", "Its runs, timed or not, include those on the perfect crystal, and any on an element, but not those behind its hull of competing phases."]}}